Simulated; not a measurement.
{"formula": "Cs7Ni4F15", "space_group": "P2_1/c", "property": "effective masses", "method": {"name": "r²SCAN+U without spin–orbit coupling or phonons, as the bare bands' conductivity masses, averaged over each edge's carriers at 300 K", "program": "The DFT code and BoltzTraP2 26.3.1"}, "notes": ["A carrier's mass is the harmonic mean over directions.", "The distance to the next band is the least at one k-point, among the states within 0.1 eV of the edge.", "The moments are held in their order, which a real crystal may have lost at 300 K. Another order, even of nearly the same energy, can halve or double a heavy mass.", "Values are capped at 50 mₑ. A heavier mass is only rough, and the interpolation's noise can make it far too light.", "These masses can depend strongly on the U, and with the same U two codes differed by a quarter in one of our tests. Real carriers in such a crystal may hop as small polarons, which are left out.", "The remaining notes are on the crystal's structure and ground state.", "In our tests on five chlorides and bromides, the gap in r²SCAN with a U was up to 1.5 eV too narrow. We have tested no fluoride, whose gap may be several eV too narrow.", "r²SCAN+U can choose the wrong magnetic order, or give one to a crystal that really has none."], "caution": "Some of these results are doubtful; see the notes after them.", "values": {"electron_mass_mₑ": "over 50", "electron_masses_by_direction_mₑ": {"along b": "over 50", "at 2° from c": "over 50", "at 2° from the normal to the bc plane": "over 50"}, "electron_density_of_states_mass_mₑ": 21, "effective_density_of_conduction_states_at_300_K_per_cm3": 2.5e+21, "conduction_bottom_at": "Γ", "distance_to_the_next_conduction_band_of_its_spin_eV": 0.0, "hole_mass_mₑ": "over 50", "hole_masses_by_direction_mₑ": {"along b": "over 50", "at 22° from a": "over 50", "at 10° from [101]": "over 50"}, "hole_density_of_states_mass_mₑ": 29, "effective_density_of_valence_states_at_300_K_per_cm3": 3.8e+21, "valence_top_at": "Γ", "distance_to_the_next_valence_band_of_its_spin_eV": 0.0}, "structure": {"cell": {"a": 7.873, "b": 10.876, "c": 11.466, "beta": 92.79}, "sites": [["Cs", "2a", 0, 0, 0], ["Cs", "4e", 0.1625, 0.1542, 0.3036], ["Cs", "4e", 0.3305, 0.0045, 0.6678], ["Cs", "4e", 0.4973, 0.1805, 0.0275], ["Ni", "4e", 0.0768, 0.6623, 0.9296], ["Ni", "4e", 0.2575, 0.6729, 0.7299], ["F", "2c", 0, 0, 0.5], ["F", "4e", 0.0216, 0.6021, 0.7614], ["F", "4e", 0.1478, 0.2357, 0.5554], ["F", "4e", 0.1676, 0.7353, 0.0834], ["F", "4e", 0.1698, 0.691, 0.337], ["F", "4e", 0.3099, 0.5928, 0.8941], ["F", "4e", 0.3308, 0.5272, 0.6439], ["F", "4e", 0.4843, 0.7485, 0.7229]], "relaxed_in": "r²SCAN+U (U = 2.4 eV on Ni)", "starting_structure": "a calculated one from the Materials Project"}, "ground_state": {"method": "r²SCAN+U", "program": "dft", "energy_above_hull_meV_per_atom": 0, "magnetic_order": "antiferromagnetic"}, "notes_on_the_results": {"notes": ["Electrons, whose edge lies at Γ: 170 mₑ along b, 310 at 2° from c and 610 at 2° from the normal to the bc plane, with a harmonic mean of 280. Their density-of-states mass, with all bands and valleys, is 21.3 mₑ. At the edge's own wavevector, the next band of its spin lies 0.03 eV higher. Among the states within 0.1 eV of the edge, that vertical distance falls to zero.", "Holes, whose edge lies at Γ: 920 mₑ along b, 940 at 22° from a and 1700 at 10° from [101], with a harmonic mean of 1100. Their density-of-states mass, with all bands and valleys, is 28.5 mₑ. At the edge's own wavevector, the next band of its spin lies 0.01 eV lower. Among the states within 0.1 eV of the edge, that vertical distance falls to zero."], "on_the_method": {"known_error": "We have no test on magnets or on bands as narrow as its electrons' and holes', whose masses depend strongly on the functional and the U, and whose real carriers often hop as small polarons."}}, "run_times": {"this_property": ["r²SCAN+U single point with band energies, 6 runs (52 atoms, 54 k-points, spin-polarised): from 2.3 min (bands at 20 k-points) to 10 min (bands at 160 k-points) on 16 vCPUs (AMD EPYC), summing to 41 min.", "BoltzTraP2, band interpolation and Boltzmann transport (52 atoms, 50 bands, 25 irreducible k-points): 5 s on 4 vCPUs (AMD EPYC).", "Together these used 11 vCPU-hours."]}}